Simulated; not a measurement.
{"formula": "Cs2MoI5Br", "space_group": "I4mm", "property": "relaxed structure and formation energy", "method": {"name": "r²SCAN+U+rVV10 (U = 2.7 eV on Mo)", "program": "dft", "known_error": "On oxides and halides with a U in our tests, it missed measured formation enthalpies by 0.03 eV per atom and volumes by 2% on average. Its competing phases and elements may have used any of our builds. Put on one zero, their energies agreed within 0.13 meV per atom in nine of ten, but about one magnetic run in fifty ended in another state."}, "notes": ["A learned potential took the relaxation's first steps, and DFT finished it. No distortion of lower symmetry was looked for, except any that an order of spins or orbitals brings, so the crystal may be unstable against one.", "The values with spin–orbit coupling rest on a further run, with no atom moved and the spins started along c. All the others leave it out.", "The hull is built from a list of measured and predicted phases of these elements, in the same method. Most of those were relaxed by a learned potential and then loosely by DFT, which in a few left the potential's cell as it was.", "The energies of the metals with a U, and of O₂, F₂ and Cl₂, each have a shift that is fitted to measured formation enthalpies.", "A label such as I1 counts that element's sites, in the structure's order.", "The formation energy is relative to bcc Cs, Mo's fitted energy, solid I₂ and solid Br₂.", "Our list of phases has no other structure of this formula, so none was compared.", "r²SCAN+U+rVV10 can choose the wrong magnetic order, or give one to a crystal that really has none."], "caution": "Some of these results are doubtful; see the notes after them.", "values": {"formation_energy_eV_per_atom": -1.071, "energy_above_hull_meV_per_atom": 51, "band_gap_eV": 0.0, "states_at_fermi_level_per_eV_per_atom": 0.37, "unenhanced_sommerfeld_coefficient_mJ_per_K2_per_mol_of_atoms": 0.87, "density_g_per_cm3": 4.95, "volume_Å3_per_atom": 40.14, "magnetic_order": "antiferromagnetic", "kind_of_order_is_decided_in_this_method": false, "net_moment_μB_per_formula_unit": 0.0, "formation_energy_with_spin_orbit_eV_per_atom": -1.068, "band_gap_with_spin_orbit_eV": 0.0, "states_at_fermi_level_with_spin_orbit_per_eV_per_atom": 0.6, "dimensions_of_bonding": 3, "is_polar": true, "nearest_neighbours_Å": {"Mo–Br": 2.63, "Mo–I": 2.81, "Cs–I": 3.87}, "neighbours": {"Cs": "10 I (2 at 3.87, 4 at 4.07 and 4 at 4.09 Å) and 2 Br at 3.88 Å [CsI₁₀Br₂ cuboctahedron]", "Mo": "1 Br at 2.63 Å and 5 I (4 at 2.81 and 1 at 2.83 Å) [MoBrI₅ octahedron]", "I1": "1 Mo at 2.83 Å and 4 Cs at 3.87 Å", "I2": "1 Mo at 2.81 Å and 4 Cs (2 at 4.07 and 2 at 4.09 Å)", "Br": "1 Mo at 2.63 Å and 4 Cs at 3.88 Å"}, "lowest_mixture_of_other_formulas": [{"formula": "Cs3Mo2I9", "space_group": "P6_3/mmc", "share_of_atoms": 0.605, "formation_energy_eV_per_atom": -1.085, "structure_is_from": "the Materials Project"}, {"formula": "CsI3", "space_group": "Pnma", "share_of_atoms": 0.222, "formation_energy_eV_per_atom": -0.954, "structure_is_from": "the Materials Project"}, {"formula": "Cs3Mo2Br9", "space_group": "P6_3/mmc", "share_of_atoms": 0.173, "formation_energy_eV_per_atom": -1.465, "structure_is_from": "the Materials Project"}], "energy_above_that_mixture_meV_per_atom": 51}, "structure": {"cell": {"a": 7.721, "c": 12.119}, "sites": [["Cs", "4b", 0, 0.5, 0], ["Mo", "2a", 0, 0, 0.2467], ["I", "2a", 0, 0, 0.48], ["I", "8c", 0.2572, 0.2572, 0.249], ["Br", "2a", 0, 0, 0.0296]], "relaxed_in": "r²SCAN+U+rVV10 (U = 2.7 eV on Mo)", "before_relaxation": {"source": "a calculated one from the Alexandria database", "space_group": "I4mm", "cell": {"a": 8.269, "c": 11.618}, "sites": [["Cs", "4b", 0, 0.5, 0], ["Mo", "2a", 0, 0, 0.2484], ["I", "2a", 0, 0, 0.4878], ["I", "8c", 0.2385, 0.2385, 0.2497], ["Br", "2a", 0, 0, 0.0278]]}}, "notes_on_the_results": {"notes": ["The states at the Fermi level are averaged over about 0.1 eV. Its bands overlap so little that this average may be what gives it most of them, so they and the Sommerfeld coefficient are only rough.", "The magnetic order is undecided, since the lowest states are too close to rank with confidence.", "Occupations of the d shells' natural orbitals, out of 1 for each spin, with U = 2.7 eV on Mo: Mo, majority 0.99 × 2, 0.89, 0.51, 0.47 and minority 0.34, 0.33, 0.09 × 3.", "The electrons with a U may settle in several states, and this is the lowest that a search found in this cell.", "Any gap is under 0.05 eV, as the valence and conduction bands touch or nearly do. They are at most 0.01 eV apart.", "Spin–orbit coupling's change in the states at the Fermi level is so large that it may come from a sharp peak in the density of states, and is then unreliable.", "The crystal comes out as a metal with its U, which suits insulators: a U favours moments, and an order of charges or orbitals that would open a gap can be missed."]}, "run_times": {"relaxation_and_ground_state": ["The learned potential PET-MAD, first guess at the structure, which DFT may not use (9 atoms): 12 s on 4 vCPUs (Intel Xeon).", "r²SCAN+U+rVV10 single point, 18 runs (spin-polarised): from 14 s (9 atoms, 75 k-points, light settings) to 49 s (9 atoms, 108 k-points, light settings) on 4 vCPUs, summing to 7.3 min.", "r²SCAN+U+rVV10 single point, 9 runs (spin-polarised, light settings): from 10 s (18 atoms, 54 k-points) to 81 s (36 atoms, 64 k-points) on 16 vCPUs, summing to 5.1 min.", "r²SCAN+U+rVV10 search for the lowest filling of the orbitals, 2 runs (spin-polarised, light settings): 22 s (18 atoms, 4 k-points) and 2.2 min (9 atoms, 2×2×2 k-mesh) on 4 vCPUs.", "r²SCAN+U+rVV10 relaxation, 5 runs (spin-polarised): from 11 s (9 atoms, 5×5×5 k-mesh, 2 steps) to 2.1 min (18 atoms, 128 k-points, 4 steps) on 16 vCPUs, summing to 3.7 min.", "r²SCAN+U+rVV10 single point (9 atoms, 75 k-points, light settings): 16 s on 4 vCPUs (AMD EPYC).", "r²SCAN+U+rVV10 single point with band energies (18 atoms, 128 k-points, bands at 59 k-points, spin-polarised): 1.8 min on 16 vCPUs (Intel Xeon).", "r²SCAN+U+rVV10 single point with density of states (18 atoms, 32 k-points, 256-point k-mesh for the density of states, spin-polarised): 21 s on 16 vCPUs (AMD EPYC).", "r²SCAN+U+rVV10+SOC single point with density of states (18 atoms, 32 k-points, 256-point k-mesh for the density of states): 1.9 min on 16 vCPUs (Intel Xeon).", "Together these used 4.1 vCPU-hours."]}}